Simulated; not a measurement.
{"formula": "GeO2", "space_group": "Fddd", "property": "relaxed structure and formation energy", "method": {"name": "r²SCAN", "program": "dft", "known_error": "On oxides and halides in our tests, it missed measured formation enthalpies by 0.07 eV per atom and volumes by 1% on average. Its competing phases and elements may have used any of our builds. Put on one zero, their energies agreed within 0.13 meV per atom in nine of ten, but about one magnetic run in fifty ended in another state."}, "notes": ["A learned potential took the relaxation's first steps, and DFT finished it. No distortion of lower symmetry was looked for, except any that an order of spins or orbitals brings, so the crystal may be unstable against one.", "The hull is built from a list of measured and predicted phases of these elements, in the same method. Most of those were relaxed by a learned potential and then loosely by DFT, which in a few left the potential's cell as it was.", "A label such as O1 counts that element's sites, in the structure's order.", "The formation energy is relative to diamond Ge and O₂ molecules.", "The gap in r²SCAN is typically 20 to 30% too narrow, by our tests."], "structure": {"origin_choice": 2, "cell": {"a": 5.011, "b": 10.126, "c": 15.543}, "sites": [["Ge", "16g", 0.125, 0.125, 0.3126], ["O", "16c", 1, 0, 0], ["O", "16f", 0.125, 0.4465, 0.125]], "relaxed_in": "r²SCAN", "before_relaxation": {"source": "a calculated one from the Alexandria database", "space_group": "Fddd", "origin_choice": 2, "cell": {"a": 5.061, "b": 10.216, "c": 15.695}, "sites": [["Ge", "16g", 0.125, 0.125, 0.3126], ["O", "16c", 1, 0, 0], ["O", "16f", 0.125, 0.4477, 0.125]]}}, "values": {"formation_energy_eV_per_atom": -1.686, "energy_above_hull_meV_per_atom": 132, "cohesive_energy_eV_per_atom": 4.87, "band_gap_eV": 4.13, "gap_is_direct": true, "least_direct_gap_eV": 4.13, "density_g_per_cm3": 3.52, "volume_Å3_per_atom": 16.43, "magnetic_order": "none", "dimensions_of_bonding": 3, "is_polar": false, "nearest_neighbours_Å": {"Ge–O": 1.72}, "neighbours": {"Ge": "4 O (2 at 1.72 and 2 at 1.74 Å) [GeO₄ tetrahedron, angles 106 to 112°]", "O1": "2 Ge at 1.72 Å (180° apart)", "O2": "2 Ge at 1.74 Å (131° apart)"}, "shortest_distances_of_other_pairs_Å": {"Ge–Ge": 3.17}, "lowest_mixture_of_other_formulas": [{"formula": "Ge7O16", "space_group": "P-43m", "share_of_atoms": 0.697, "formation_energy_eV_per_atom": -1.255, "structure_is_from": "the Materials Project"}, {"formula": "Ge2O3", "space_group": "R-3", "share_of_atoms": 0.303, "formation_energy_eV_per_atom": -1.557, "structure_is_from": "OQMD"}], "energy_above_that_mixture_meV_per_atom": -340}, "measured": ["Measured on GeO2 (rutile, P42/mnm): band gap 4.68 eV.", "Measured on GeO2 (rutile, P42/mnm): band gap 4.68 eV (10 K, optical absorption).", "Measured on GeO2 (rutile, P42/mnm): band gap 4.6 eV (single crystal, spectroscopic ellipsometry).", "Measured on GeO2 (phase not stated): cohesive energy 5.01 eV per atom (heats of formation).", "Measured on GeO2 (amorphous): density 3.63 g/cm³ (290 K).", "Measured on GeO2 (phase not stated): density 4.28 g/cm³.", "Measured on GeO2 (phase not stated): density 4.25 g/cm³.", "Measured on GeO2 (phase not stated): formation enthalpy -558 kJ/mol (298 K).", "Measured on GeO2 (hexagonal, P3121): formation enthalpy -551 kJ/mol (298 K).", "Measured on GeO2 (phase not stated): formation enthalpy -580 kJ/mol (298 K).", "Measured on GeO2 (P42/mnm): volume 9.23 Å³/atom (diffraction)."], "notes_on_the_results": {"notes": ["Through its 4 O, Ge shares corners with 4 Ge (Ge–O–Ge 131 to 180°).", "The crystal lies 132 meV per atom above another structure of this formula, one from the Materials Project in space group P4_2/mnm. That structure has a formation energy of −1.818 eV per atom and 9.3 Å³ per atom, and is listed with 6 atoms in its primitive cell. On its own mesh of k-points, that structure's gap is 2.5 eV in r²SCAN.", "No moments survive from a start with parallel spins.", "The band gap is direct, at Γ."]}, "run_times": {"relaxation_and_ground_state": ["The learned potential PET-MAD, first guess at the structure, which DFT may not use (12 atoms): 14 s on 4 vCPUs (AMD EPYC).", "r²SCAN single point, 2 runs (12 atoms): 12 s (75 k-points, spin-polarised) and 14 s (192 k-points) on 4 vCPUs (Intel Xeon).", "r²SCAN relaxation (12 atoms, 75 k-points, 4 steps): 20 s on 4 vCPUs (Intel Xeon).", "r²SCAN single point with band energies, 2 runs (12 atoms, 75 k-points): 8 s (bands at 4 k-points) and 16 s (bands at 57 k-points) on 4 vCPUs (Intel Xeon).", "Together these used 5.6 vCPU-minutes."]}}